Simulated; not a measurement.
{"formula": "C20H14Te2", "space_group": "C2/c", "property": "orbital make-up of the electronic states", "method": {"name": "r²SCAN+rVV10, with Löwdin's projections of the states", "program": "our DFT code", "known_error": "In our tests on 61 crystals, our DFT code and VASP agreed within 0.05 eV on a centre and 1 point on a share nine times in ten, but another choice of orbitals often changes a share by 10 to 60% of itself, and typically moves a centre by 0.1 eV, or by 0.3 for an early metal's d and 0.7 for a metal's p."}, "notes": ["Our DFT code projects the states on free atoms' orbitals, made orthogonal by Löwdin's method, and our own script averages over energy, so counts and shares are approximate.", "A shell's centre is the mean energy of the middle 80% of its filled states, over all its element's atoms, and its marks are the means around their 10% and 90% points. Its count includes its share of the bonds, so a formally empty shell has one too.", "Energies are from the valence-band top, and states are counted down to −12 eV, or −17 for C 2p, Te 5s and Te 5p. A shell may have gaps between its marks, so its centre is a mean and needn't be a level. Weight in a distant band can pull a mark far out, and the centre too.", "The shares of the highest filled and the lowest empty state are means over any states that are degenerate with them. Those within 0.3 eV can differ, since a flatter band nearby can outweigh that state.", "The rest of the states lies in shells that aren't named, such as most elements' outer s, or in no orbital, as between the atoms.", "These states are calculated without spin–orbit coupling, which would split Te 5p.", "The remaining notes are on the crystal's structure and ground state.", "In a crystal of molecules, the gap in r²SCAN+rVV10 was typically 35 to 45% narrower than by G₀W₀ in our tests."], "values": {"filled_shells": {"C 2p": {"electrons_per_atom": 3.1, "centre_eV": -5.37, "lower_mark_eV": -11.8, "upper_mark_eV": -1.3}, "H 1s": {"electrons_per_atom": 0.7, "centre_eV": -6.01, "lower_mark_eV": -10.0, "upper_mark_eV": -3.3}, "Te 5s": {"electrons_per_atom": 1.8, "centre_eV": -10.0, "lower_mark_eV": -12.2, "upper_mark_eV": -4.7}, "Te 5p": {"electrons_per_atom": 4.0, "centre_eV": -1.6, "lower_mark_eV": -5.5, "upper_mark_eV": -0.1}}, "shares_within_0.3_eV_of_the_valence_band_top_percent": {"Te 5p": 70, "C 2p": 27, "Te 5s": 1, "the rest": 2}, "shares_within_0.3_eV_of_the_conduction_band_bottom_percent": {"C 2p": 57, "Te 5p": 37, "Te 5s": 2, "the rest": 4}, "shares_of_the_highest_filled_state_percent": {"Te 5p": 76, "C 2p": 21, "the rest": 2}, "shares_of_the_lowest_empty_state_percent": {"C 2p": 63, "Te 5p": 31, "Te 5s": 2, "the rest": 4}}, "structure": {"cell": {"a": 15.983, "b": 7.745, "c": 14.171, "beta": 115.74}, "sites": [["C", "8f", 0.0265, 0.228, 0.4019], ["C", "8f", 0.0563, 0.3964, 0.4242], ["C", "8f", 0.0796, 0.0907, 0.4644], ["C", "8f", 0.1417, 0.4354, 0.5124], ["C", "8f", 0.1616, 0.1236, 0.5502], ["C", "8f", 0.1773, 0.3956, 0.0407], ["C", "8f", 0.1944, 0.2946, 0.5767], ["C", "8f", 0.1905, 0.0043, 0.308], ["C", "8f", 0.222, 0.1704, 0.3336], ["C", "8f", 0.2411, 0.1337, 0.8719], ["H", "8f", 0.0385, 0.2003, 0.1652], ["H", "8f", 0.0544, 0.0404, 0.9437], ["H", "8f", 0.1389, 0.2885, 0.9919], ["H", "8f", 0.1264, 0.0223, 0.7391], ["H", "8f", 0.1834, 0.279, 0.2861], ["H", "8f", 0.203, 0.0193, 0.5996], ["H", "8f", 0.2151, 0.2645, 0.8518], ["Te", "8f", 0.0318, 0.4075, 0.6752]], "relaxed_in": "r²SCAN+rVV10", "starting_structure": "a measured one from the Crystallography Open Database"}, "ground_state": {"method": "r²SCAN+rVV10", "program": "our DFT code", "energy_above_hull_meV_per_atom": 186, "magnetic_order": "none"}, "notes_on_the_results": {"notes": ["The remaining notes are on the crystal's structure and ground state.", "Its volume ends 6% smaller than in the measured structure from which it began. The calculation leaves out thermal and zero-point expansion."]}, "run_times": {"this_property": ["Our DFT code, r²SCAN+rVV10 single point with density of states (72 atoms, 4×4×4 k-mesh, 9×9×9 k-mesh for the density of states): 18 min on 16 vCPUs (Intel Xeon)."]}}